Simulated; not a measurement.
{"formula": "Ca2In3Sn", "space_group": "Pmm2", "property": "orbital make-up of the electronic states", "method": {"name": "r²SCAN, with Löwdin's projections of the states", "program": "our DFT code", "known_error": "In our tests on 61 crystals, our DFT code and VASP agreed within 0.05 eV on a centre and 1 point on a share nine times in ten, but another choice of orbitals often changes a share by 10 to 60% of itself, and typically moves a centre by 0.1 eV, or by 0.3 for an early metal's d and 0.7 for a metal's p."}, "notes": ["Our DFT code projects the states on free atoms' orbitals, made orthogonal by Löwdin's method, and our own script averages over energy, so counts and shares are approximate.", "A shell's centre is the mean energy of the middle 80% of its filled states, over all its element's atoms, and its marks are the means around their 10% and 90% points. Its count includes its share of the bonds, so a formally empty shell has one too.", "Energies are from the Fermi level, and states are counted down to −17 eV. A shell may have gaps between its marks, so its centre is a mean and needn't be a level. Weight in a distant band can pull a mark far out, and the centre too.", "Densities of states are of both spins, and are converged to about 5%, except beside narrow peaks and in dips. Those at the Fermi level are averaged over about 0.1 eV, so beside a steep edge they take in its tail.", "The rest of the states lies in shells that aren't named, such as most elements' outer s, or in no orbital, as between the atoms. Most metals' empty p shells aren't projected on, so their neighbours' counts and shares take in part of that weight.", "The empty d shell of Ca is projected on for the shares, and not for the counts.", "The d shell of Ca is wide enough to take in part of the neighbours' states, so its weight at the Fermi level can be too high.", "These states are calculated without spin–orbit coupling, which would split In 5p and Sn 5p."], "structure": {"cell": {"a": 3.581, "b": 5.114, "c": 8.814}, "sites": [["Ca", "1a", 0, 0, 0], ["Ca", "1b", 0, 0.5, 0.4912], ["In", "1c", 0.5, 0, 0.3331], ["In", "1c", 0.5, 0, 0.6656], ["In", "1d", 0.5, 0.5, 0.8243], ["Sn", "1d", 0.5, 0.5, 0.1595]], "relaxed_in": "r²SCAN", "starting_structure": "a calculated one from the Alexandria database"}, "values": {"filled_shells": {"In 5s": {"electrons_per_atom": 1.3, "centre_eV": -5.75, "lower_mark_eV": -8.3, "upper_mark_eV": -1.6}, "In 5p": {"electrons_per_atom": 2.4, "centre_eV": -2.8, "lower_mark_eV": -6.9, "upper_mark_eV": -0.5}, "Sn 5s": {"electrons_per_atom": 1.5, "centre_eV": -7.43, "lower_mark_eV": -9.3, "upper_mark_eV": -2.4}, "Sn 5p": {"electrons_per_atom": 3.1, "centre_eV": -2.77, "lower_mark_eV": -6.1, "upper_mark_eV": -0.6}}, "states_at_the_fermi_level_per_eV_per_atom": 0.47, "mean_states_per_eV_per_atom_in_ranges_from_the_fermi_level": {"−1.5 to 0 eV": 0.43, "−0.3 to 0 eV": 0.47, "0 to 0.3 eV": 0.53, "0 to 1.5 eV": 0.5}, "shares_at_the_fermi_level_percent": {"In 5p": 39, "Ca 3d": 30, "Sn 5p": 13, "In 5s": 9, "Sn 5s": 3, "the rest": 6}, "states_at_the_fermi_level_per_eV_per_atom_of_its_element": {"Ca 3d": 0.42, "In 5s": 0.086, "In 5p": 0.36, "Sn 5s": 0.07, "Sn 5p": 0.37}}, "ground_state": {"method": "r²SCAN", "program": "our DFT code", "energy_above_hull_meV_per_atom": 118, "magnetic_order": "none"}, "notes_on_the_results": {"notes": ["Within 1.5 eV of the Fermi level the density of states, per eV and atom and averaged over about 0.1 eV, is highest (0.64) at the upper end of that range. Within 1.5 eV of the Fermi level it is lowest (0.31) at −1.40 eV."]}, "run_times": {"this_property": ["Our DFT code, r²SCAN single point with density of states, 2 runs (6 atoms, 280 k-points, 1,872-point k-mesh for the density of states): 20 s each on 16 vCPUs (AMD EPYC).", "Of these, the runs added for the analysis of the shells used 5.3 vCPU-minutes.", "Of these, the runs added for the analysis of the Fermi level used 5.3 vCPU-minutes."]}}